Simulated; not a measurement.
{"formula": "ScZr2Al2", "space_group": "P4/mbm", "property": "a calculation that gave no result", "of": {"calculation": "magnetocrystalline anisotropy", "settings": {"functional": "r2SCAN", "self-consistent": false}}, "method": {"name": "magnetocrystalline anisotropy, for the crystal as relaxed in r²SCAN", "program": "dft"}, "caution": "The crystal's structure or ground state is in some doubt; see the notes after the results.", "structure": {"cell": {"a": 7.689, "c": 3.518}, "sites": [["Sc", "2a", 0, 0, 0], ["Zr", "4h", 0.1758, 0.6758, 0.5], ["Al", "4g", 0.3788, 0.8788, 0]], "relaxed_in": "r²SCAN", "starting_structure": "a calculated one from the Alexandria database"}, "ground_state": {"method": "r²SCAN", "program": "dft", "energy_above_hull_meV_per_atom": 61, "magnetic_order": "ferromagnetic", "kind_of_order_is_decided_in_this_method": false}, "notes_on_the_results": {"notes": ["The anisotropy is not settled, since the spins' response to spin–orbit coupling could not be solved.", "The remaining notes are on the crystal's structure and ground state.", "The magnetic order is undecided, since the lowest states are too close to rank with confidence. DFT often gives a metal weak moments that the real one lacks, so this one's may not be real."]}, "run_times": {"this_calculation": ["r²SCAN single point with force-theorem magnetic anisotropy, stopped by an error (10 atoms, 275 k-points, spin-polarised): 14 s on 16 vCPUs (AMD EPYC)."]}}